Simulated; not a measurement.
{"formula": "Ti6Ni7Al16", "space_group": "Fm-3m", "property": "core-level shift in X-ray photoemission", "of": {"line": "Ti 2p", "reference": "titanium, in space group 194"}, "method": {"name": "r²SCAN without spin–orbit coupling, with a core electron lifted to the Fermi level on one atom in a supercell of 29 atoms, and the valence electrons relaxed (ΔSCF). Our own script subtracts the reference crystal's result", "program": "VASP 6.6.1", "known_error": "In our tests on 43 lines of metals it missed the measured shifts by 0.3 eV on average, and Pd's and Pt's in intermetallics were about 0.6 too high."}, "notes": ["A positive shift is a higher binding energy than the reference's. The initial-state part is from the level's depth in the ground state, and the screening part is positive where the hole is screened less well than in the reference. Satellites, vibrations and surfaces are left out.", "The level's depth is from the crystal's own cell, and the screening part from two runs of the supercell with the same settings, with the hole and without. There the hole's atom is a species of its own, and the others may have softer PAW files.", "The reference was calculated at its measured structure."], "structure": {"cell": {"a": 11.734}, "sites": [["Ti", "24e", 0.3173, 0, 0], ["Ni", "4a", 0, 0, 0], ["Ni", "24d", 0, 0.25, 0.25], ["Al", "32f", 0.119, 0.119, 0.119], ["Al", "32f", 0.3372, 0.3372, 0.3372]], "relaxed_in": "r²SCAN", "starting_structure": "a calculated one from the Materials Project"}, "values": {"binding_energy_from_the_fermi_level_eV": 453.93, "binding_energy_shift_eV": 0.13, "initial_state_part_eV": 0.17, "screening_part_eV": -0.04, "counted_from": "the Fermi level", "reference_counted_from": "the Fermi level"}, "ground_state": {"method": "r²SCAN", "program": "our DFT code", "energy_above_hull_meV_per_atom": 0, "magnetic_order": "none"}, "run_times": {"this_property": ["VASP, r²SCAN ground state with its core levels, 2 runs: 37 s (2 atoms, 6,776 k-points) and 5.6 min (29 atoms, 6×6×6 k-mesh) on 16 vCPUs (AMD EPYC).", "VASP, r²SCAN ΔSCF core-level binding energy from a ground state and a core-hole run, 2 runs (4×4×4 k-mesh): 6.1 min (29 atoms) and 8.3 min (36 atoms) on 16 vCPUs (AMD EPYC).", "Together these used 5.5 vCPU-hours.", "Its runs, timed or not, include those on its reference."]}}